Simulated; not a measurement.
{"formula": "Mg4Pt2Cu", "space_group": "R-3m", "property": "optical response and colour of a metal", "method": {"name": "r²SCAN", "program": "dft", "known_error": "In our tests on 21 metals, its reflectance near 633 nm missed the measured one by 4 percentage points in the median, but by 19 to 28 in copper, TiN and AuAl₂, and in an earlier test by 38 in VN."}, "notes": ["The spectrum is that of independent particles, without local fields or spin–orbit coupling. The free electrons' damping isn't calculated, but taken as 0.1 eV. The transitions between bands are smeared by 0.1 eV, and their lifetimes, which would smooth peaks and dips, are left out.", "A reflectance is a flat surface's at normal incidence, and the colour is that of its mirror reflection in daylight. They and ε are means over polarisations. The film is free-standing and has that mean ε, and the sunlight is AM1.5G. The sphere is far smaller than the wavelength, and a value for a range is a mean over photon energy.", "The lowest plasmon is taken as the first energy at which ε₁ rises through zero with an ε₂ under 2, or under 5 if that zero is sharp. The strongest peak of energy loss can lie far higher."], "structure": {"cell": {"a": 4.446, "c": 21.152}, "sites": [["Mg", "6c", 0, 0, 0.1292], ["Mg", "6c", 0, 0, 0.3829], ["Pt", "6c", 0, 0, 0.2562], ["Cu", "3a", 0, 0, 0]], "relaxed_in": "r²SCAN", "starting_structure": "a calculated one from the Alexandria database"}, "values": {"unscreened_plasma_energy_of_free_electrons_eV": 5.63, "least_unscreened_plasma_energy_over_polarisations_eV": 4.69, "polarisation_of_plasmon_and_onset": "across c", "lowest_plasmon_eV": 7.22, "interband_onset_eV": null, "reflectance_percent": {"450 nm": 62, "550 nm": 71, "633 nm": 76, "650 nm": 76}, "permittivity_at_633_nm": {"ε1": -17, "ε2": 15}, "interband_ε2": {"0.5 eV": 39, "0.75 eV": 57, "1 eV": 43, "1.25 eV": 34, "1.5 eV": 32, "2 eV": 13, "3 eV": 7.8, "5 eV": 3.9}, "plasmonic_quality_−ε1/ε2_at_633_nm": 1.2, "colour_CIELAB": {"L*": 88, "a*": 0, "b*": 8, "C*": 8}, "sunlight_absorbed_by_an_opaque_piece_percent": 28, "daylight_through_a_10_nm_film_percent": 30, "width_of_hyperbolic_range_eV": 0.0, "absorption_of_a_small_sphere_in_water_um2_per_um3": {"400 to 700 nm": 22, "700 to 1350 nm": 3.2}, "mean_interband_ε2_from_800_to_2500_nm": 42}, "ground_state": {"method": "r²SCAN", "program": "dft", "energy_above_hull_meV_per_atom": 26, "magnetic_order": "none"}, "notes_on_the_results": {"notes": ["The free electrons' plasma energy is 5.63 eV (6.1 across c and 4.7 along c). The plasmon is given for light polarised across c, where the crystal conducts best. With the transitions between bands, the lowest plasmon lies at 7.22 eV, where that polarisation's ε₁ rises through zero and ε₂, with the free electrons' part, is 1.9. By axis, the lowest plasmons are: 7.22 eV across c and 7.09 eV (a zero at 0.58 eV is too damped) along c.", "Up to 8 eV, the mean ε₂ of the transitions between bands has a local peak of 57 at 0.8 eV. For light polarised across c, the ε₂ of the transitions between bands is already over 1 at 0.3 eV, the lowest energy that is looked at, so no onset is given. A clear window, in which it stays under 1 just above the plasmon, is looked for only where the plasmon lies under 5 eV.", "The absorption of a small sphere of it in water has no strong, clear peak between 0.5 and 5 eV, but rises to 129 μm² per μm³ by 5 eV. The sphere's plasmon needs ε₁ near −3.5 and a small ε₂.", "From 1.25 eV to 1.39 eV, ε₁ is negative for one polarisation and positive for another, and that is the widest of several such stretches. But to count as hyperbolic it has to be larger in size than ε₂ in both, and no such range is 0.05 eV wide. Within that stretch it comes nearest at 1.32 eV, where ε is −27 + 34i across c and 2.6 + 38i along c."]}, "run_times": {"this_property": ["r²SCAN single point with independent-particle optics (7 atoms, 500 k-points, 96 bands, k·p interpolation between the k-points): 48 s on 4 vCPUs (AMD EPYC)."]}}